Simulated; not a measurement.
{"formula": "As2SeS2", "space_group": "R-3m", "property": "phonon spectrum", "method": {"name": "harmonic phonons by finite displacements in r²SCAN+rVV10", "program": "Our DFT code for the forces and phonopy 4.13 for the interpolation, with our own scripts for the force constants and sums", "known_error": "In our tests of r²SCAN, 11 of 136 crystals with a measured structure had an imaginary mode, and in 7 crystals whose lowest mode was at 20i to 73i cm⁻¹, VASP's lay within 9 cm⁻¹ of it."}, "notes": ["The force constants are from frozen waves at 4 distinct wavevectors, on a superlattice that is at least 7 Å across.", "The LO–TO splitting is from Born charges and ε∞ found by perturbation theory in our DFT code with r²SCAN.", "The zone's boundary is listed only where a wave doubles the cell.", "The dispersion's lines are in the reciprocal axes of the conventional cell, and run from Γ up to the wave that doubles the primitive cell. A point with * is interpolated, which is least sure for the lowest branches, and can make a real mode imaginary. At ζ = 0 the longitudinal modes have their shift for that direction. On a superlattice under 10 Å across, a low mode with * can be off by half or more, as one was in our test of HfVGe.", "A negative frequency is an imaginary one.", "Wavevectors q are in the reciprocal axes of the conventional cell."], "caution": "Some of these results are doubtful; see the notes after them.", "values": {"has_imaginary_modes": true, "most_imaginary_frequency_cm-1": -99, "most_imaginary_at": "q = (0, 1/2, 1)", "highest_frequency_cm-1": 327, "optical_frequencies_at_gamma_cm-1": [-81, -81, 71, 71, 131, 176, 176, 182, 202, 202, 290, 327], "frequencies_at_zone_boundary_cm-1": {"q = (0, 1/2, 1)": [-99, -76, 86, 90, 109, 112, 136, 136, 169, 175, 186, 198, 198, 253, 274], "q = (1/2, 0, 1/2)": [-95, -91, 88, 96, 104, 110, 139, 151, 171, 171, 180, 186, 206, 246, 279], "q = (0, 0, 3/2)": [-50, -50, 35, 35, 36, 71, 71, 122, 181, 181, 194, 194, 194, 302, 324]}, "dispersion_cm-1": {"(ζ, 0, 0)": {"ζ = 0": [-81, 0, 0, 0, 71, 71, 131, 165, 176, 182, 202, 202, 266, 290, 327], "ζ = 3/8*": [-81, -62, 80, 84, 114, 118, 139, 146, 164, 172, 178, 202, 220, 259, 279], "ζ = 3/4*": [16, 44, 60, 74, 117, 119, 139, 148, 155, 171, 178, 224, 257, 280, 288], "ζ = 9/8*": [-41, 20, 56, 68, 78, 102, 116, 167, 170, 179, 189, 206, 265, 295, 312], "ζ = 3/2": [-99, -76, 86, 90, 109, 112, 136, 136, 169, 175, 186, 198, 198, 253, 274]}, "(ζ, ζ, 0)": {"ζ = 0": [-81, 0, 0, 0, 71, 71, 131, 165, 176, 182, 202, 202, 266, 290, 327], "ζ = 1/6*": [-31, 7, 71, 91, 115, 129, 131, 139, 152, 167, 179, 237, 241, 266, 280], "ζ = 1/4*": [-43, 21, 74, 95, 112, 129, 141, 146, 151, 154, 170, 204, 208, 248, 254], "ζ = 1/3*": [37, 40, 88, 98, 113, 114, 145, 147, 147, 153, 169, 180, 205, 237, 238], "ζ = 1/2": [-99, -76, 86, 90, 109, 112, 136, 136, 169, 175, 186, 198, 198, 253, 274]}, "(0, 0, ζ)": {"ζ = 0": [-81, -81, 0, 0, 0, 71, 71, 131, 176, 176, 192, 202, 202, 299, 327], "ζ = 3/8*": [-77, -77, 9, 9, 13, 71, 71, 130, 177, 177, 192, 201, 201, 299, 326], "ζ = 3/4*": [-66, -66, 19, 19, 25, 71, 71, 127, 178, 178, 193, 199, 199, 300, 326], "ζ = 9/8*": [-55, -55, 30, 30, 33, 71, 71, 124, 180, 180, 194, 196, 196, 301, 325], "ζ = 3/2": [-50, -50, 35, 35, 36, 71, 71, 122, 181, 181, 194, 194, 194, 302, 324]}}, "density_of_states": {"bin_width_cm-1": 20, "percent_of_modes": [1, 2, 3, 5, 8, 8, 9, 13, 13, 5, 5, 4, 6, 6, 2, 1, 0], "percent_imaginary": 8.8}, "mean_frequency_cm-1": null, "zero_point_energy_meV_per_atom": null, "vibrational_entropy_J_per_K_mol_atoms": null, "isochoric_heat_capacity_J_per_K_mol_atoms": null}, "structure": {"cell": {"a": 3.665, "c": 27.463}, "sites": [["As", "6c", 0, 0, 0.3988], ["Se", "3a", 0, 0, 0], ["S", "6c", 0, 0, 0.2194]], "relaxed_in": "r²SCAN+rVV10", "starting_structure": "a calculated one from the Alexandria database"}, "ground_state": {"method": "r²SCAN+rVV10", "program": "our DFT code", "energy_above_hull_meV_per_atom": 119, "magnetic_order": "none"}, "notes_on_the_results": {"notes": ["There are imaginary modes at 4 of the 4 wavevectors that were calculated. The lowest calculated mode is 99i cm⁻¹ at q = (0, 1/2, 1). It has 88% of its kinetic energy on As and 10% on S. As moves furthest. So the crystal would distort at 0 K, unless zero-point motion prevents it. Heat can make such a structure stable, which harmonic phonons can't show.", "The optical frequencies at Γ are without the shift of the longitudinal modes, which takes none above the highest.", "The sums over the modes don't count as values, since they need every mode to be real. With every imaginary mode, which is 8.8% of all, taken as a real one of the same size, the sums over the zone give a mean frequency of 149 cm⁻¹, a zero-point energy of 27.8 meV per atom, and at 298 K an entropy of 37.6 and a heat capacity of 23.7 J/(K·mol of atoms).", "The remaining notes are on the crystal's structure and ground state.", "The crystal lies 119 meV per atom above another structure of this formula, one from our own calculations in space group P2_1/c.", "At its size, the gap in r²SCAN+rVV10 is typically 20 to 40% too narrow, by our tests, and can be under half the real one."]}, "run_times": {"this_property": ["Our DFT code, r²SCAN+rVV10 single point (5 atoms, 784 k-points): 13 s on 4 vCPUs (AMD EPYC).", "Our DFT code, r²SCAN+rVV10 single point, 21 runs: from 13 s (5 atoms, 784 k-points) to 30 s (10 atoms, 392 k-points) on 16 vCPUs (AMD EPYC), summing to 7.2 min.", "Our DFT code, r²SCAN DFPT permittivity and Born charges with their ground state (5 atoms, 338 k-points, 800-point k-mesh for the density and further k-points of its own for the field's response): 32 s on 16 vCPUs (AMD EPYC).", "phonopy, phonon spectrum and thermal properties from given force constants (5 atoms): 2 s on 4 vCPUs (AMD EPYC).", "phonopy, phonon density of states from given force constants (5 atoms): 2 s on 4 vCPUs (AMD EPYC).", "phonopy, phonon dispersion from given force constants (5 atoms): 2 s on 4 vCPUs (AMD EPYC).", "Together these used 2.1 vCPU-hours."]}}